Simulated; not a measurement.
{"formula": "CuUBr6", "space_group": "C2", "property": "magnetic ordering temperature, exchange couplings and magnons", "method": {"name": "r²SCAN+U+rVV10 (U = 3 eV on Cu) fit to collinear orders' energies, with a classical Monte Carlo", "program": "The DFT code and UppASD 6.0.2", "known_error": "Our tests had too few crystals with such spins to give its error."}, "notes": ["These values belong to the calculated collinear order, which may well not be the real one, and another order would have others.", "The couplings are from the energies of collinear orders, with the relaxed crystal held. 16 runs were made, in cells of up to 32 atoms. The k-meshes have 10 to 24 points.", "The Curie–Weiss temperature is much rougher than an ordering temperature, and can have the wrong sign where couplings compete.", "With the same couplings, quantum spins S would have mean-field and Curie–Weiss temperatures (S + 1)/S times as large as these classical ones.", "With a U the couplings and magnons may still be too strong. Classical spins order too low, which can hide that in the temperature.", "The remaining notes are on the crystal's structure and ground state.", "A partly filled 5f shell has several states in r²SCAN, and a calculation can end in one that is up to 0.1 eV per atom above the lowest, with another gap and another ranking of the magnetic orders.", "The ground state's moments on uranium are the spins alone, without the orbital moments that spin–orbit coupling brings. The real moments on uranium, and their order, may be quite different, or they may vanish.", "r²SCAN puts the filled 5f levels of uranium too high and the empty ones too low, so the real gap may be much wider than r²SCAN's, as it was by 1.5 to 2 eV in our tests of three dioxides.", "With spin–orbit coupling a gap in r²SCAN+U+rVV10 is usually too narrow, so it needn't be nearer the real one than the gap without.", "r²SCAN+U+rVV10 can choose the wrong magnetic order, or give one to a crystal that really has none."], "caution": "Some of these results are doubtful; see the notes after them.", "values": {"neel_temperature_K": null}, "structure": {"cell": {"a": 6.664, "b": 11.784, "c": 6.451, "beta": 101.66}, "sites": [["Cu", "2a", 0, 0, 0], ["U", "2b", 0, 0.0911, 0.5], ["Br", "4c", 0.2039, 0.9242, 0.7556], ["Br", "4c", 0.2107, 0.2496, 0.7415], ["Br", "4c", 0.2163, 0.5918, 0.7464]], "relaxed_in": "r²SCAN+U+rVV10 (U = 3 eV on Cu)", "starting_structure": "a guess, made by putting other elements into another crystal's structure, and relaxing or resizing it with learned potentials"}, "ground_state": {"method": "r²SCAN+U+rVV10", "program": "dft", "energy_above_hull_meV_per_atom": 0, "magnetic_order": "antiferromagnetic", "kind_of_order_is_decided_in_this_method": false}, "notes_on_the_results": {"notes": ["Because of the f moments of U, none of the figures below is given as a value.", "They are fitted to E = −Σ J e·e over pairs of unit vectors, so a positive J favours parallel spins. There are 5 couplings, out to 8.9 Å, which take in those of longer bonds. Of the couplings, 2 are too small to tell from none, and taken as none. The fit misses the energies by 0.01 meV per spin, where those energies span 0.38 meV per spin. The spins are U 1.0 μB, by the orders' net moments. Spin–orbit coupling is left out, and the functional describes the f moments of U badly, so what follows may be far from the truth.", "The chief couplings in meV, each with the first atom's number of such neighbours and how their spins lie: U–U +0.03 (2 at 6.45 Å, parallel), −0.02 (4 at 6.77 Å, opposed), −0.07 (4 at 8.87 Å, opposed).", "All of one atom's couplings add up to: U +0.43 meV. In such a sum each counts as positive where it favours this order. In the model, parallel spins lie 0.37 meV per spin above this order, with the structure held.", "In the model this order is stable against every small turn, so no spiral, canting or other order lies lower.", "In a classical Monte Carlo (UppASD) it orders at 1.3 K, against 1.7 K in mean field. The order's stiffness depends on distant couplings, which stand in for all longer ones, so the Monte Carlo's figure is rough. The Curie–Weiss temperature is −1.2 K for these classical spins.", "Magnons, by UppASD's linear spin-wave theory without anisotropy: their band is 0.99 meV wide, and long waves travel at 0.69 km/s in the fastest direction and 0.23 in the slowest. But the long waves depend too much on distant couplings for that to be given as a value.", "The remaining notes are on the crystal's structure and ground state.", "The crystal's relaxation moved far from the starting structure.", "The magnetic order is undecided, since the lowest states are too close to rank with confidence.", "The gap depends on the order: in r²SCAN+U+rVV10 and on the same k-points, another state, with a net moment of 1.0 μB per formula unit, has a gap that is 0.06 eV narrower."]}, "run_times": {"this_property": ["r²SCAN+U+rVV10 single point, 2 runs (16 atoms, 18 k-points, spin-polarised): 3.6 to 4.8 min each on 4 vCPUs (Intel Xeon).", "r²SCAN+U+rVV10 single point, 14 runs (spin-polarised): from 35 s (16 atoms, 24 k-points) to 3.5 min (32 atoms, 10 k-points) on 16 vCPUs, summing to 23 min.", "UppASD, classical Heisenberg Monte Carlo temperature scan with the model's ground state and spin waves (2 spins and 10 couplings per cell, supercells of some thousands of spins): 14 s on 16 vCPUs (Intel Xeon).", "Together these used 6.7 vCPU-hours."]}}